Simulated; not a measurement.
{"formula": "K3PaSn2S6", "space_group": "C2/m", "property": "point defect", "of": {"defect": "Zr on Pa's site"}, "method": {"name": "r²SCAN+rVV10 supercell at one k-point, searched from several starting structures in PBEsol, corrected for its size, and set against HSE06's band edges", "program": "VASP 6.6.1, with our DFT code for the band edges and the permittivity, and pydefect 0.10.1 for the correction", "known_error": "Twenty-four acceptors' levels were 0.26 eV from measured ones on average, and mostly too deep; formation energies were 0.5 eV off for Schottky and Frenkel pairs, nearly all in halides, and a like calculation of neutral oxygen vacancies was 0.8 eV off."}, "notes": ["Charges from +1 to −1 were calculated, in a supercell of 48 atoms whose images lie 11.2 Å apart. There, at one mean-value k-point, away from Γ, VASP relaxed nine defect structures with PBEsol, and then, with r²SCAN+rVV10, the best at each charge that the defect held. A relaxation stops, often at its first step in the second functional, once it is predicted to gain under 4 meV more in the first or 8 meV in the second, and that gain is counted. One that runs out of steps may have up to 50 meV left. The size correction (after Kumagai and Oba) uses a static permittivity of 7 to 42 by axis.", "Where Zr has a partly filled d or f shell, its levels are less sure, since r²SCAN misplaces such a shell. Much of the conduction-band bottom lies on Pa, whose 5f levels r²SCAN+rVV10 misplaces, so the defect's levels are less sure than usual.", "Only the nearest neighbours are listed, so longer bonds may be left out.", "The remaining notes are on the crystal's structure and ground state.", "Few compounds of Pa have been made, so a missing competing phase is likelier than usual.", "The gap in r²SCAN+rVV10 is typically 20 to 30% too narrow, by our tests.", "With spin–orbit coupling a gap in r²SCAN+rVV10 is usually too narrow, so it needn't be nearer the real one than the gap without."], "structure": {"cell": {"a": 7.24, "b": 12.52, "c": 7.479, "beta": 108.74}, "sites": [["K", "2a", 0, 0, 0], ["K", "4g", 0, 0.3246, 0], ["Pa", "2d", 0, 0.5, 0.5], ["Sn", "4h", 0, 0.1653, 0.5], ["S", "4i", 0.2609, 0, 0.7071], ["S", "8j", 0.2228, 0.3454, 0.7049]], "relaxed_in": "r²SCAN+rVV10", "starting_structure": "a calculated one from the Alexandria database"}, "values": {"host_band_gap_eV": 2.06, "stable_charges": [0, -1], "transition_levels": [{"charges": "0/-1", "above_valence_band_eV": 0.02, "below_conduction_band_eV": 2.04, "kind": "shallow acceptor"}], "formation_energy_with_fermi_level_at_valence_band_top_eV": {"+1": 1.63, "0": 0.92, "-1": 0.94}, "formation_energy_with_fermi_level_in_mid_gap_eV": -0.09, "growth_for_these_energies": {"favours_the_defect": "most", "chemical_potentials_from_elements_at_0_K_eV": {"Zr": -4.2, "Pa": -4.95}, "in_equilibrium_with": ["solid SnS from the Materials Project", "solid K₂SnS₃ from the Materials Project", "solid K₂ZrSnS₄ from our own calculations"]}}, "ground_state": {"method": "r²SCAN+rVV10", "program": "our DFT code", "energy_above_hull_meV_per_atom": 0, "magnetic_order": "none"}, "notes_on_the_results": {"notes": ["Aligned by the mean electrostatic potential, HSE06's valence-band top lies 0.19 eV below r²SCAN+rVV10's, and its conduction-band bottom 0.59 eV above r²SCAN+rVV10's, whose gap is 1.28 eV with the supercell's settings. These values leave out spin–orbit coupling, which narrows the ground state's gap by 0.16 eV. Unless it is said below, a deep level stays put while those edges move, so its depth changes by that edge's shift.", "The level (0/−1) is shallow: no deeper state of its hole was found by a search that began in PBEsol, and a hydrogen-like model with a calculated band mass of 0.9 free-electron masses binds it by roughly 0.023 eV. No positive state was found to be stable in the gap (though the crossing (+1/−1) lies only 0.35 eV inside the valence band).", "At a charge of −1, it has 6 S at 2.62 Å, where Pa had 6 S at 2.67 Å.", "At a charge of +1 it or the atoms near it can rearrange, but the best such structure that was found misses being stable by 0.72 eV where it comes nearest: it has 6 S at 2.44 to 2.65 Å, where Pa had 6 S at 2.67 Å, and lies 0.5 Å off the site, and one S atom has moved 0.9 Å off its site, and two S have formed a bond of 2.10 Å.", "With the Fermi level less than 1.12 eV below the conduction-band bottom its energy is below zero, so it would form until it had pushed the Fermi level back."]}, "run_times": {"this_property": ["Our DFT code, r²SCAN single point, 2 runs (12 atoms): 7 s (30 k-points) and 18 s (5×5×5 k-mesh) on 4 vCPUs (AMD EPYC).", "Our DFT code, r²SCAN single point with band energies, 2 runs (12 atoms, 30 k-points): 7 s (bands at 56 k-points) and 9 s (bands at 77 k-points) on 16 vCPUs (AMD EPYC).", "Our DFT code, r²SCAN single point with band energies (12 atoms, 63 k-points, bands at 4 k-points): 15 s on 4 vCPUs (AMD EPYC).", "Our DFT code, HSE06 single point with band energies (12 atoms, 60 k-points, bands at 4 k-points): 3.3 min on 16 vCPUs (Intel Xeon).", "Our DFT code, r²SCAN DFPT Γ-point phonons, permittivity and Born charges with their ground state (12 atoms, 84 k-points, 128-point k-mesh for the field's response in a reduced basis, 1,152-point k-mesh for the sum of the electric susceptibility): 14 min on 16 vCPUs (AMD EPYC).", "pydefect, finite-size charge corrections, 9 runs: 2 to 3 s each on 4 vCPUs (AMD EPYC), summing to 21 s.", "Its runs, timed or not, include those on the perfect crystal, and any on an element, but not those behind its hull of competing phases."]}}